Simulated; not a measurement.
{"series": "Loss of a proton from Ta(V) with 1 × silicate, at a net charge of q", "what_changes": "the net charge q, by protons", "about": "These values are gathered from the members' own records, and the series may have further members that aren't given here. A pair of members is compared in the methods that have both. The methods disagree on it if two put it in opposite orders, each by more than any stated margin, and it's otherwise too close to tell if one is within that margin. Signs are counted likewise. A percentage is null where the mean size is within the margin. Agreement between methods doesn't show that they're right.", "quantities": [{"quantity": "pKa, with 12 outer waters", "methods_and_checks": ["Single points in def2-TZVPD and SMD water, with any CCSD(T) in a local approximation (DLPNO) and near its basis limit, on B3LYP-D4's structures and vibrations of the lowest forms that a learned potential proposed, at 25 °C. Any CCSD(T) has ωB97M-V's outer waters. All methods share their arrangements, which scatter by about 6 kJ/mol a solute, so small differences between members may be chance. Against 183 pKa values of complexes and oxoacids that were measured, or follow from measured constants, ωB97M-V's values with 12 outer waters were 1.6 powers of ten off on average (26% of their mean size), with a mean error of −0.3. The other methods' average misses were: PBE0-D3(BJ) 2.2, r²SCAN-D4 2.6, CCSD(T) 2.1 (on 81). Between like-charged cases that differ only in the ion or the ligand, the 1548 changes were off by 55% of their measured mean size, and 90% of the 1221 of a power of ten or more had the right sign. Within one oxidation state, the 563 changes were off by 80% of their measured mean size, and 85% of the 362 of a power of ten or more had the right sign. The check of ωB97M-V, whose marks were 2 powers of ten, 50% and 85%, was missed. ", "The local approximation can err more for a metal's oxo ions than for other species. On seven such reactions it was within 0.04 eV of canonical CCSD(T) for four, and off by 1.0, 2.2 and 2.3 powers of ten for the rest, the last being for HMnO₄'s pKa with no outer waters, which it puts at −2.0 against the canonical −4.3 (about 50% off)."], "members": [{"member": "q = 0", "note": "[Ta(H₃SiO₄)(OH)₄(H₂O)] ⇌ [TaO(H₃SiO₄)(OH)₃(H₂O)]⁻ + H⁺.", "ωB97M-V": 7.3, "PBE0-D3(BJ)": 6.4, "r²SCAN-D4": 6.2}, {"member": "q = −1", "note": "[TaO(H₃SiO₄)(OH)₃(H₂O)]⁻ ⇌ [TaO(H₂SiO₄)(OH)₃(H₂O)]²⁻ + H⁺.", "ωB97M-V": 9.5, "PBE0-D3(BJ)": 7.8, "r²SCAN-D4": 7.3, "CCSD(T)": 10.7}]}, {"quantity": "pKa, with no outer waters", "methods_and_checks": ["Single points in def2-TZVPD and SMD water, with any CCSD(T) in a local approximation (DLPNO) and near its basis limit, on B3LYP-D4's structures and vibrations of the lowest forms that a learned potential proposed, at 25 °C. Each species' form was chosen by ωB97M-V, allowing for outer waters, and so needn't be its lowest without them, or in another method. Against 184 pKa values of complexes and oxoacids that were measured, or follow from measured constants, ωB97M-V's values with no outer waters were 3.7 powers of ten off on average (61% of their mean size), with a mean error of −1.6. The other methods' average misses were: PBE0-D3(BJ) 3.7, r²SCAN-D4 3.6, LC-ωPBE-D3(BJ) 3.8, CCSD(T) 4.3 (on 98). Between like-charged cases that differ only in the ion or the ligand, the 1583 changes were off by 91% of their measured mean size, and 87% of the 1256 of a power of ten or more had the right sign. Within one oxidation state, the 564 changes were off by 118% of their measured mean size, and 85% of the 363 of a power of ten or more had the right sign. The check of ωB97M-V, whose marks were 2 powers of ten, 50% and 85%, was missed. ", "The local approximation can err more for a metal's oxo ions than for other species. On seven such reactions it was within 0.04 eV of canonical CCSD(T) for four, and off by 1.0, 2.2 and 2.3 powers of ten for the rest, the last being for HMnO₄'s pKa with no outer waters, which it puts at −2.0 against the canonical −4.3 (about 50% off)."], "members": [{"member": "q = 0", "note": "[Ta(H₃SiO₄)(OH)₄(H₂O)] ⇌ [TaO(H₃SiO₄)(OH)₃(H₂O)]⁻ + H⁺.", "ωB97M-V": 4.8, "PBE0-D3(BJ)": 7.1, "r²SCAN-D4": 6.2, "LC-ωPBE-D3(BJ)": 7.6}, {"member": "q = −1", "note": "[TaO(H₃SiO₄)(OH)₃(H₂O)]⁻ ⇌ [TaO(H₂SiO₄)(OH)₃(H₂O)]²⁻ + H⁺.", "ωB97M-V": 12.5, "PBE0-D3(BJ)": 15.0, "r²SCAN-D4": 13.5, "LC-ωPBE-D3(BJ)": 15.0, "CCSD(T)": 15.4}]}]}